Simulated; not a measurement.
{"formula": "SrBiSb", "space_group": "Cmcm", "property": "Bader charges", "method": {"name": "r²SCAN+rVV10, with Bader's analysis of the density", "program": "our DFT code", "known_error": "In our tests on over 100 crystals, our DFT code's and VASP's mean charges of an element differed by 0.01 e in the median, and by about 0.3 e at most, in perchlorates, where our DFT code's match a calculation with all the electrons."}, "notes": ["A Bader charge is not an oxidation state: in a salt it's usually smaller, and in an alloy it also counts how the atoms share the space.", "Our own script averages the atoms' charges, and gives any maximum of the density on a bond between two like atoms of a non-metal or metalloid to those atoms.", "Electrons between the atoms, as in an electride, count as an atom's unless the density has a maximum there.", "The values leave out spin–orbit coupling."], "values": {"mean_charges_e": {"Sr": 1.36, "Bi": -0.54, "Sb": -0.82}, "mean_basin_volumes_Å3": {"Sr": 20.2, "Bi": 37.7, "Sb": 38.7}}, "structure": {"cell": {"a": 4.864, "b": 17.984, "c": 4.42}, "sites": [["Sr", "4c", 0, 0.1019, 0.25], ["Bi", "4c", 0, 0.7414, 0.25], ["Sb", "4c", 0, 0.4446, 0.25]], "relaxed_in": "r²SCAN+rVV10", "starting_structure": "a calculated one from the Alexandria database"}, "ground_state": {"method": "r²SCAN+rVV10", "program": "our DFT code", "energy_above_hull_meV_per_atom": 8, "magnetic_order": "none"}, "notes_on_the_results": {"notes": ["The remaining notes are on the crystal's structure and ground state.", "Spin–orbit coupling takes the ground state's density of states at the Fermi level from 0.24 to 0.30 per eV per atom."]}, "run_times": {"this_property": ["Our DFT code, r²SCAN+rVV10 single point with Bader charges (6 atoms, 448 k-points): 29 s on 4 vCPUs (AMD EPYC)."]}}